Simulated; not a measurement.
{"formula": "TiRh2Pd", "space_group": "P4/mmm", "property": "Bader charges", "method": {"name": "r²SCAN, with Bader's analysis of the density", "program": "our DFT code", "known_error": "In our tests on over 100 crystals, our DFT code's and VASP's mean charges of an element differed by 0.01 e in the median, and by about 0.3 e at most, in perchlorates, where our DFT code's match a calculation with all the electrons."}, "notes": ["A Bader charge is not an oxidation state: in a salt it's usually smaller, and in an alloy it also counts how the atoms share the space.", "Our own script averages the atoms' charges, and gives any maximum of the density on a bond between two like atoms of a non-metal or metalloid to those atoms.", "Electrons between the atoms, as in an electride, count as an atom's unless the density has a maximum there."], "structure": {"cell": {"a": 3.881, "c": 3.764}, "sites": [["Ti", "1a", 0, 0, 0], ["Rh", "2e", 0, 0.5, 0.5], ["Pd", "1c", 0.5, 0.5, 0]], "relaxed_in": "r²SCAN", "starting_structure": "a calculated one from the Alexandria database"}, "values": {"mean_charges_e": {"Ti": 1.56, "Rh": -0.52, "Pd": -0.51}, "mean_basin_volumes_Å3": {"Ti": 9.1, "Rh": 16.0, "Pd": 15.6}}, "ground_state": {"method": "r²SCAN", "program": "our DFT code", "energy_above_hull_meV_per_atom": 39, "magnetic_order": "none"}, "run_times": {"this_property": ["Our DFT code, r²SCAN single point with Bader charges (4 atoms, 3,456 k-points): 21 s on 4 vCPUs (AMD EPYC)."]}}